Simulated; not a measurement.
{"formula": "CdGa4As4Se", "space_group": "R3m", "property": "barrier to an ion's migration", "of": {"ion": "Se", "charge": -2, "mechanism": "interstitial", "path": "the easiest"}, "method": {"name": "r²SCAN in a supercell, on paths from nudged elastic bands in the learned potential PET-MAD", "program": "The DFT code, with UPET 0.3.1 and ASE 3.30 for the paths", "known_error": "For insulators' own interstitials we have compared only four barriers with measurements, and plain r²SCAN was 0.2 to 0.4 eV too low for F in three fluorites, and 0.06 for Ag in AgBr."}, "structure": {"cell": {"a": 4.042, "c": 50.452}, "sites": [["Cd", "3a", 0, 0, 0], ["Ga", "3a", 0, 0, 0.1964], ["Ga", "3a", 0, 0, 0.4004], ["Ga", "3a", 0, 0, 0.5941], ["Ga", "3a", 0, 0, 0.7984], ["As", "3a", 0, 0, 0.0513], ["As", "3a", 0, 0, 0.2453], ["As", "3a", 0, 0, 0.4493], ["As", "3a", 0, 0, 0.8473], ["Se", "3a", 0, 0, 0.6422]], "relaxed_in": "r²SCAN", "starting_structure": "a calculated one from the Materials Project"}, "values": {"barrier_eV": null}, "ground_state": {"method": "r²SCAN", "program": "dft", "energy_above_hull_meV_per_atom": 24, "magnetic_order": "none"}, "notes_on_the_results": {"notes": ["No barrier is given, since with the charge of Se as a simple ion, the supercell of one of the interstitial's forms has no gap left, so either that isn't its charge or the supercell is too small.", "The search ran in the learned potential PET-MAD, in a supercell of 70 atoms that repeats every 10.7 Å, with the crystal's lattice held. The interstitial is made by adding Se²⁻, against a uniform background charge.", "As the potential relaxes it, without DFT, the interstitial can rest in several forms. Form A is at (0.30, 0.15, 0.02), with 1 As at 2.32 Å and 1 Cd at 2.52 Å (1 atom of Cd has moved 1.1 Å). Form B, which is 0.01 eV lower, is at (0.09, 0.38, 0.03), with 1 As at 2.36 Å and 1 Ga at 2.37 Å (1 atom of As has moved 1.0 Å). Form C, which is 0.65 eV higher, is at (0.10, 0.20, 0.27), with 1 Ga at 2.29 Å and 1 As at 2.33 Å. In r²SCAN, with the potential's correction for the cell's size, form A is the lowest, and form B is 0.12 eV higher.", "Energies are counted from the interstitial's lowest form, and the potential's values, with the same correction for the cell's size, are in brackets. Those values, all of the potential's other figures below and the lengths of the hops come from structures that the potential relaxed and DFT didn't. The interstitial's hops calculated in r²SCAN are one from form A to form B, of 1.14 Å, with its saddle at 0.85 eV (0.65); one from form B to form B, of 1.30 Å along a, at 1.05 eV (0.80).", "The potential's own energies, on structures that it relaxed and DFT didn't, give 0.80 eV. Taken as they stand, DFT's give a path in the ab plane at 1.05 eV, which includes −0.05 eV for the cell's size, from structures that the potential relaxed and DFT didn't. That figure fails a check, so it may be far off, and doesn't count as a value. The path also needs 1 other kind of hop, with a lower saddle, which only the potential calculated.", "In the supercell the potential has 0.84 eV for the saddle that limits its own easiest path, and on the same structures, with no atom moved, a second potential, PET-OMat, has 0.74 eV.", "The remaining notes are on the crystal's structure and ground state.", "At its size, the gap in r²SCAN is typically 20 to 40% too narrow, by our tests, and can be under half the real one."]}, "run_times": {"this_property": ["The learned potential PET-MAD, relaxations and nudged elastic bands for an interstitial's hops, then single points of the smaller cell in PET-OMat (71 atoms, at least 5 paths, minima and saddles relaxed again with 281 atoms): 14 min on 16 vCPUs (AMD EPYC).", "The learned potential PET-MAD, finite-difference Hessian to precondition DFT's steps, 4 runs (71 atoms): 97 s to 1.7 min each on 4 vCPUs (AMD EPYC), summing to 6.6 min.", "r²SCAN single point, 9 runs (71 atoms, 4 k-points, charged cell): 15 to 26 s each on 16 vCPUs, summing to 3.1 min.", "Together these used 4.9 vCPU-hours."]}}